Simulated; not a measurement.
{"formula": "Sr2YRh4Sn3", "space_group": "P-4m2", "property": "plasma frequency and Fermi velocity", "method": {"name": "r²SCAN", "program": "The DFT code and BoltzTraP2 26.3.1", "known_error": "In our tests on 28 metals, its plasma frequencies missed the measured ones by 13% in the median and were mostly too high, most of all in the magnets Fe and FeSn, at 1.7 and 2.6 times the measured."}, "notes": ["BoltzTraP2 interpolated the bands from 243 irreducible k-points. The sums over the Fermi surface are at 300 K, without spin–orbit coupling. The plasma frequency is Drude's, unscreened. All electrons are taken to have one mean free path λ, which isn't calculated. Correlations that make electrons heavier are left out."], "values": {"plasma_frequency_eV": 2.84, "rms_fermi_velocity_1e5_m_per_s": 3.87, "resistivity_times_mean_free_path_1e-16_ohm_m2": 24.1, "lowest_plasma_frequency_eV": 2.12, "highest_plasma_frequency_eV": 3.14, "resistivity_times_mean_free_path_along_best_axis_1e-16_ohm_m2": 19.6, "resistivity_times_mean_free_path_along_worst_axis_1e-16_ohm_m2": 44.4}, "structure": {"cell": {"a": 4.485, "c": 11.36}, "sites": [["Sr", "2g", 0, 0.5, 0.267], ["Y", "1a", 0, 0, 0], ["Rh", "1c", 0.5, 0.5, 0.5], ["Rh", "1d", 0, 0, 0.5], ["Rh", "2g", 0, 0.5, 0.8575], ["Sn", "1b", 0.5, 0.5, 0], ["Sn", "2g", 0, 0.5, 0.6214]], "relaxed_in": "r²SCAN", "starting_structure": "a calculated one from the Alexandria database"}, "ground_state": {"method": "r²SCAN", "program": "dft", "energy_above_hull_meV_per_atom": 19, "magnetic_order": "none"}, "notes_on_the_results": {"notes": ["The plasma frequency is 3.14 eV in the ab plane and 2.12 along c, with a root mean square of 2.84. On their own k-mesh, these sums have 0.47 states per eV and atom at the Fermi level.", "The resistivity times λ is 19.6 × 10⁻¹⁶ Ω m² in the ab plane and 44.4 along c, with a harmonic mean of 24.1."]}, "run_times": {"this_property": ["r²SCAN single point with band energies (10 atoms, 196 k-points, bands at 45 k-points): 28 s on 4 vCPUs (AMD EPYC).", "r²SCAN single point with band energies, 4 runs (10 atoms, 196 k-points): from 17 s (bands at 105 k-points) to 43 s (bands at 320 k-points) on 16 vCPUs (AMD EPYC), summing to 1.9 min.", "BoltzTraP2, band interpolation and Boltzmann transport, 3 runs (10 atoms, 10 bands): from 3 s (45 irreducible k-points) to 4 s (243 irreducible k-points) on 4 vCPUs (AMD EPYC), summing to 11 s.", "Together these used 33 vCPU-minutes."]}}